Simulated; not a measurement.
{"formula": "BaYAuTeSe2", "space_group": "Cmcm", "property": "band gap under pressure", "method": {"name": "r²SCAN+rVV10, from cells of slightly less and more volume with the shape and atoms relaxed, at 0 K", "program": "dft", "known_error": "In our tests of r²SCAN on nine mostly stiff crystals without moments, the gap's dE/d ln V was on average 1.0 eV from the measured one and its dE/dP 7 meV per GPa, though a soft crystal's error per GPa can be many times that."}, "notes": ["The slopes leave out spin–orbit coupling, which can change them.", "The remaining notes are on the crystal's structure and ground state.", "Without spin–orbit coupling, a narrow gap in r²SCAN+rVV10 of a compound of Sb, Te, Hg or Tl can be too wide as well as too narrow."], "caution": "Some of these results are doubtful; see the notes after them.", "structure": {"cell": {"a": 4.258, "b": 14.599, "c": 11.135}, "sites": [["Ba", "4c", 0, 0.2262, 0.25], ["Y", "4a", 0, 0, 0], ["Au", "4c", 0, 0.5312, 0.25], ["Te", "4c", 0, 0.91, 0.25], ["Se", "8f", 0, 0.3692, 0.5547]], "relaxed_in": "r²SCAN+rVV10", "starting_structure": "a calculated one from the Open Quantum Materials Database"}, "values": {"gap_slope_with_pressure_meV_per_GPa": 4.9, "gap_slope_with_log_volume_eV": -0.21, "least_direct_gap_slope_with_log_volume_eV": -0.65, "hydrostatic_bulk_modulus_GPa": 42.8}, "ground_state": {"method": "r²SCAN+rVV10", "program": "dft", "energy_above_hull_meV_per_atom": 96, "band_gap_eV": 1.16, "band_gap_with_spin_orbit_eV": 1.06, "magnetic_order": "none"}, "notes_on_the_results": {"notes": ["With 2% less and more volume (steps of 0.02 in ln V), and the shape and atoms relaxed, the pressure changes by +0.90 and −0.81 GPa, which is a bulk modulus of 42.8 GPa. Each 1% of volume changes a by 0.21%, b by 0.43% and c by 0.36%.", "The r²SCAN+rVV10 gap changes by +1 meV when squeezed and by −7 meV when stretched, so dE/d ln V is −0.21 eV and dE/dP is 4.9 meV per GPa. The two sides differ, so that slope is rough.", "The least direct gap changes by +11 meV when squeezed and by −15 meV when stretched, so its dE/d ln V is −0.65 eV and its dE/dP is 15.1 meV per GPa.", "In this method a strain lowers the structure's energy, so it is mechanically unstable, and these results are for it with its symmetry kept.", "A slope of under 1 eV in the volume is within the method's error, so even its sign is unsure."]}, "run_times": {"this_property": ["r²SCAN+rVV10 relaxation in a fixed cell, 6 runs (12 atoms, 120 k-points): from 13 s (3 steps) to 41 s (4 steps) on 16 vCPUs (Intel Xeon), summing to 2.5 min.", "r²SCAN+rVV10 single point with band energies, 3 runs (12 atoms, 24 k-points, bands at 55 k-points): 12 to 17 s each on 16 vCPUs (Intel Xeon), summing to 42 s.", "Together these used 50 vCPU-minutes."]}}